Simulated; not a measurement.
{"formula": "MgF2", "space_group": "Pbcn", "property": "effective masses", "method": {"name": "r²SCAN without spin–orbit coupling or phonons, as the bare bands' conductivity masses, averaged over each edge's carriers at 300 K", "program": "The DFT code and BoltzTraP2 26.3.1", "known_error": "We have no test on bands as narrow as its holes', whose masses depend strongly on the functional, and whose real carriers often hop as small polarons, while in our tests the electrons' masses of 12 semiconductors were 8% off HSE06's."}, "notes": ["A carrier's mass is the harmonic mean over directions.", "The distance to the next band is the least at one k-point, among the states within 0.1 eV of the edge.", "The remaining notes are on the crystal's structure and ground state.", "The gap of a halide in r²SCAN is typically 25 to 35% too narrow, by our tests."], "values": {"electron_mass_mₑ": 0.54, "electron_masses_by_direction_mₑ": {"along c": 0.53, "along b": 0.54, "along a": 0.55}, "electron_density_of_states_mass_mₑ": 0.53, "effective_density_of_conduction_states_at_300_K_per_cm3": 9.8e+18, "conduction_bottom_at": "Γ", "distance_to_the_next_conduction_band_eV": 4.64, "hole_mass_mₑ": 7.4, "hole_masses_by_direction_mₑ": {"along a": 4.0, "along b": 12, "along c": 14}, "hole_density_of_states_mass_mₑ": 12, "effective_density_of_valence_states_at_300_K_per_cm3": 1e+21, "valence_top_at": "Γ", "distance_to_the_next_valence_band_eV": 0.0}, "structure": {"cell": {"a": 4.582, "b": 5.554, "c": 5.045}, "sites": [["Mg", "4c", 0, 0.1565, 0.25], ["F", "8d", 0.2297, 0.1151, 0.5822]], "relaxed_in": "r²SCAN", "starting_structure": "a calculated one from the Materials Cloud three-dimensional crystals database, as copied in the data set Massive Atomic Diversity"}, "ground_state": {"method": "r²SCAN", "program": "dft", "energy_above_hull_meV_per_atom": 7, "magnetic_order": "none"}, "notes_on_the_results": {"notes": ["The remaining notes are on the crystal's structure and ground state.", "The crystal lies 7 meV per atom above another structure of this formula, one from the Materials Project in space group P4_2/mnm."]}, "run_times": {"this_property": ["r²SCAN single point with band energies (12 atoms, 72 k-points, bands at 84 k-points): 7 s on 4 vCPUs (AMD EPYC).", "r²SCAN single point with band energies, 4 runs (12 atoms, 72 k-points): from 4 s (bands at 252 k-points) to 8 s (bands at 320 k-points) on 16 vCPUs (AMD EPYC), summing to 23 s.", "BoltzTraP2, band interpolation and Boltzmann transport (12 atoms, 7 bands, 587 irreducible k-points): 7 s on 4 vCPUs (Intel Xeon).", "Together these used 7.1 vCPU-minutes."]}}